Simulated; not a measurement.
{"material": "amorphous Ta₇₂Si₂₈ oxide", "nominal_atomic_percent": {"O": 70.24, "Si": 8.33, "Ta": 21.43}, "how_its_cells_were_made": "The learned potential PET-MAD-S 1.6 cooled 6 melts of about 102 atoms (starting temperature 4300 to 4500 K) at 95 to 99 K/ps, with its pressure corrected to DFT's, to 45% of their starting temperature, and then to 300 K in a few ps. VASP, in r²SCAN+rVV10 without spin, then relaxed each glass's atoms and volume at 0 K. Springs kept the hot anions from pairing. So fast a quench leaves more disorder than a real glass has, and the composition may really crystallise or unmix.", "cell": "Number 4 of 6. One cell's values scatter about the glass's.", "atoms_in_the_cell": {"O": 73, "Si": 9, "Ta": 22}, "structure": {"method": "A learned potential's quench, last relaxed in r²SCAN+rVV10 by our DFT code.", "cubic_cell_side_angstrom": 11.455, "positions_angstrom": {"O": [[5.01, 2.12, 11.15], [7.91, 1.37, 6.51], [3.69, 9.46, 7.11], [5.99, 3.54, 6.63], [4.44, 0.3, 3.16], [10.29, 4.66, 3.95], [4.21, 7.99, 4.9], [9.88, 4.83, 1.36], [1.84, 0.84, 4.05], [6.48, 9.75, 2.93], [6.43, 2.11, 4.33], [0.78, 4.19, 8.88], [8.86, 1.78, 0.57], [5.44, 4.5, 3.83], [8.86, 10.71, 11.2], [2.18, 11.43, 1.25], [1.15, 9.74, 10.48], [11.42, 6.02, 11.02], [2.56, 10.01, 4.84], [7.82, 6.66, 7.51], [5.5, 10.34, 8.85], [0.65, 3.15, 5.2], [0.53, 7.65, 8.74], [0.04, 5.71, 6.52], [4.78, 7.55, 0.48], [3.04, 3.18, 3.75], [6.07, 7.28, 2.93], [8.59, 6.45, 2.97], [4.12, 1.69, 5.82], [9.46, 9.05, 2.54], [11.43, 7.65, 4.31], [5.64, 3.14, 1.94], [10.27, 3.7, 10.49], [9.89, 7.96, 6.82], [3.57, 5.83, 2.97], [8.06, 8.84, 9.08], [3.5, 5.7, 8.77], [8.7, 4.4, 5.94], [7.94, 8.33, 4.99], [0.43, 9.64, 6.47], [2.49, 7.13, 10.76], [8.24, 11.38, 4.29], [7.58, 4.31, 8.7], [7.97, 3.87, 2.95], [0.73, 8.09, 1.3], [6.07, 6.04, 5.69], [8.77, 5.84, 10.61], [5.89, 11.38, 5.52], [6.83, 0.94, 2.01], [4.27, 4.82, 11.38], [8.61, 10.35, 6.76], [6.21, 6.06, 10.06], [10.2, 8.31, 10.98], [7.2, 3.86, 11.28], [10.46, 2.99, 7.33], [11.15, 0.41, 0.22], [3.2, 3.02, 9.69], [2.74, 3.72, 6.65], [10.39, 0.42, 5.55], [7.33, 8.47, 0.86], [2.94, 3.08, 1.03], [5.37, 1.39, 8.3], [3.73, 9.32, 2.34], [0.91, 1.45, 9.59], [4.63, 8.0, 9.11], [0.54, 10.31, 3.43], [1.53, 0.88, 6.53], [9.71, 1.23, 9.6], [5.24, 10.43, 0.11], [6.9, 0.81, 10.55], [6.17, 8.67, 6.99], [3.25, 0.27, 10.18], [2.07, 7.63, 6.2]], "Si": [[8.78, 0.19, 5.82], [9.65, 0.69, 11.14], [7.43, 5.01, 10.16], [10.1, 5.12, 11.25], [3.1, 8.78, 5.77], [5.0, 9.08, 7.98], [9.2, 4.95, 2.81], [3.85, 3.27, 11.15], [6.5, 3.37, 3.35]], "Ta": [[2.83, 10.92, 2.96], [7.88, 8.19, 3.2], [7.26, 4.98, 6.91], [6.43, 0.11, 3.72], [2.54, 4.2, 8.41], [4.38, 6.59, 10.34], [0.67, 11.1, 5.39], [8.53, 8.94, 10.88], [0.26, 7.66, 6.91], [10.7, 4.22, 5.78], [2.4, 2.23, 5.39], [0.75, 7.75, 10.78], [8.08, 8.54, 7.13], [10.95, 2.61, 9.1], [5.95, 1.65, 6.52], [11.29, 8.67, 2.86], [6.96, 2.07, 0.49], [5.35, 9.09, 1.33], [3.87, 4.05, 2.43], [5.13, 0.36, 9.92], [5.03, 6.47, 4.2], [1.46, 0.04, 10.92]]}}, "density": {"method": "The volume that VASP's r²SCAN+rVV10 gave after the learned potential's quench.", "known_error": "It was 4% from the measured density (root mean square) in 45 oxide glasses and dense films.", "g_per_cm3": 5.97}, "thermal_conductivity": {"method": "Calculated by the harmonic theory of Allen and Feldman, in r²SCAN+rVV10 without spin, by our plane-wave PAW DFT code. That relaxed the cell's atoms again at its volume, to 0.003 eV/Å, and found its force constants by perturbation theory, at 500 eV and Γ. They were interpolated to 4×4×4 wavevectors, with the long-ranged forces of the Born charges. A mode's diffusivity sums its couplings to the others by the heat flux, and we gave that sum's delta function a Gaussian's standard deviation of 1.1 meV, which is four spacings of the lower half of the modes. The modes have Bose–Einstein statistics, and the structure is frozen at every temperature. Anharmonicity, the long free paths of sound waves, any electrons' heat and a film's interfaces are left out.", "known_error": "It usually reads low, and it failed its check on films. For about 55 bulk oxide glasses at room temperature, it gave a median 0.8 of the measured value, and 0.65 to 1.1 for eight in ten. About a quarter of those were measured as diffusivities, which we multiplied by our own heat capacities. For 19 oxide and nitride films the median was 0.8 too, but that range was 0.5 to 1.6, and it predicted the changes between one laboratory's films no better than assuming none. In–Zn and In–Ga–Zn oxides read 0.45 to 0.75, and no oxide of Hf or Zr could be checked. Other temperatures are nearly unchecked, and the cold values can be much lower still, as Si₃N₄'s was at 100 K.", "cautions": ["Some of these results are doubtful; see the notes after them."], "at_300_k_w_per_m_k": 0.67, "along_x_y_and_z_at_300_k_w_per_m_k": [0.717, 0.615, 0.68], "by_temperature_w_per_m_k": {"100 K": 0.376, "150 K": 0.49, "200 K": 0.568, "250 K": 0.626, "300 K": 0.67, "400 K": 0.734, "500 K": 0.774, "600 K": 0.8}, "notes_on_the_results": {"cautions": ["In this cell, halving or doubling the Gaussian changes the value at 100 K by 13%."]}}, "dielectric_response": {"method": "Perturbation theory in r²SCAN+rVV10 by our DFT code, on a shifted 2×2×2 mesh, with the ions' part from the harmonic modes at Γ. One soft mode can dominate that part in a cell.", "known_error": "These weren't themselves checked against measurements. In 356 oxide cells both constants were a median 2% above those of a method in VASP, whose static constant erred by about 25% against measured oxides. That one was 1.6 to 1.8 times too high for five of nine films with much La or Zr, and only 0.4 to 0.6 of the four highest measured constants, those of Nb₂O₅, SrTa₂O₆, LaLuO₃ and a bismuth borate.", "electronic_dielectric_constant": 3.61, "static_dielectric_constant": 12.9, "mean_born_charges_e": {"O": -2.3, "Si": 3.92, "Ta": 6.04}}, "run_times": ["r²SCAN+rVV10 relaxation, perturbation theory with a field and Allen–Feldman sums in our DFT code (104 atoms): 604 s on 16 vCPUs (AMD EPYC)."]}